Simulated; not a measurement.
{"formula": "RbPt2S3", "space_group": "R-3m", "property": "point defect", "of": {"defect": "Cl on S's site"}, "method": {"name": "r²SCAN supercell at one k-point, searched from several starting structures in PBEsol, corrected for its size, and set against HSE06's band edges", "program": "VASP 6.6.1, with our DFT code for the band edges and the permittivity, and pydefect 0.10.1 for the correction"}, "notes": ["Charges from +1 to −1 were calculated, in a supercell of 48 atoms whose images lie 10.6 Å apart. There, at one mean-value k-point, away from Γ, VASP relaxed nine defect structures with PBEsol, and then, with r²SCAN, the best at each charge that the defect held. A relaxation stops, often at its first step in the second functional, once it is predicted to gain under 4 meV more in the first or 8 meV in the second, and that gain is counted. One that runs out of steps may have up to 50 meV left. The size correction (after Kumagai and Oba) uses a static permittivity of 5.3 to 12.5 by axis.", "Cl₂ is taken as no richer than at 1000 K and 1 bar, and all else is at 0 K.", "Only the nearest neighbours are listed, so longer bonds may be left out.", "The remaining notes are on the crystal's structure and ground state.", "The gap in r²SCAN is typically 20 to 30% too narrow, by our tests.", "With spin–orbit coupling a gap in r²SCAN is usually too narrow, so it needn't be nearer the real one than the gap without."], "values": {"host_band_gap_eV": 2.17, "stable_charges": [1, 0, -1], "transition_levels": [{"charges": "+1/0", "above_valence_band_eV": 1.19, "below_conduction_band_eV": 0.98}, {"charges": "0/-1", "above_valence_band_eV": 1.84, "below_conduction_band_eV": 0.33}], "formation_energy_with_fermi_level_at_valence_band_top_eV": {"+1": 1.1, "0": 2.29, "-1": 4.13}, "formation_energy_with_fermi_level_in_mid_gap_eV": 2.19, "growth_for_these_energies": {"favours_the_defect": "most", "chemical_potentials_from_elements_at_0_K_eV": {"Cl": -1.97, "S": -0.26}, "in_equilibrium_with": ["solid RbCl from the Materials Project", "solid PtS from the Materials Project"]}, "unpaired_electrons": {"+1": 0, "0": 1, "-1": 0}, "capture_of_a_carrier": {"charge_before": 0, "captures": "hole", "zero_phonon_line_eV": 1.19, "relaxation_energy_eV": 0.49, "mean_phonon_energy_meV": 24, "huang_rhys_factor": 20.6, "classical_barrier_to_nonradiative_capture_eV": 0.25, "emission_peak_if_radiative_eV": 0.7, "emission_width_at_300_K_eV": 0.39}}, "structure": {"cell": {"a": 7.096, "c": 20.192}, "sites": [["Rb", "6c", 0, 0, 0.194], ["Pt", "3a", 0, 0, 0], ["Pt", "9e", 0.5, 0, 0], ["S", "18h", 0.1628, 0.8372, 0.6086]], "relaxed_in": "r²SCAN", "starting_structure": "a calculated one from the Materials Cloud three-dimensional crystals database, as copied in the data set Massive Atomic Diversity"}, "ground_state": {"method": "r²SCAN", "program": "our DFT code", "energy_above_hull_meV_per_atom": 0, "magnetic_order": "none"}, "notes_on_the_results": {"notes": ["Aligned by the mean electrostatic potential, HSE06's valence-band top lies 0.49 eV below r²SCAN's, and its conduction-band bottom 0.25 eV above r²SCAN's, whose gap is 1.44 eV with the supercell's settings. These values leave out spin–orbit coupling, which narrows the ground state's gap by 0.10 eV. Unless it is said below, a deep level stays put while those edges move, so its depth changes by that edge's shift.", "At a charge of +1, it has 3 Pt at 2.43 to 2.57 Å, where S had 3 Pt at 2.34 to 2.40 Å. At a charge of 0, with one unpaired electron and 79% of the atoms' spin on one Pt and one S, it has 2 Pt at 2.40 Å, where S had 3 Pt at 2.34 to 2.40 Å (of which 1 Pt is now 3.01 Å away), and lies 0.6 Å off the site. At a charge of −1, it has 2 Pt at 2.42 Å, where S had 3 Pt at 2.34 to 2.40 Å (of which 1 Pt is now 3.16 Å away), and lies 0.8 Å off the site.", "At a charge of 0 the defect can capture a hole from the valence-band top, which frees 1.19 eV. The atoms then move, by 5.2 amu^½ Å in mass-weighted distance, and give 0.49 eV to phonons, so the emission peaks at 0.70 eV. Of that relaxation, 0.03 eV is the correction for the cell's size, mostly for the ions' polarisation beyond it. The motion and its forces are only those within the cell. By the forces that set off that motion, the phonons' mean energy is 24 meV, and so the Huang–Rhys factor is 21. That makes the band 0.25 eV wide at half its height in the cold, and 0.39 eV at 300 K. The two states' parabolas cross 0.25 eV up, which is the classical barrier to capture without light. Any error in HSE06's gap passes into these energies. Stiff modes rule the phonons' mean energy, so the Huang–Rhys factor is a lower bound. In our tests in GaN, this method's emission peaks were 0.15 to 0.9 eV too low."], "on_the_method": {"known_error": "Twenty donors' levels were 0.15 eV from measured ones on average, but the seven deeper than 0.1 eV were 0.4 off and the worst 1.4; formation energies were 0.5 eV off for Schottky and Frenkel pairs, nearly all in halides, and a like calculation of neutral oxygen vacancies was 0.8 eV off."}}, "run_times": {"this_property": ["Our DFT code, r²SCAN single point (12 atoms, 50 k-points): 7 s on 4 vCPUs (AMD EPYC).", "Our DFT code, HSE06 single point with band energies (12 atoms, 4×4×4 k-mesh, bands at 1 k-point): 53 s on 16 vCPUs (AMD EPYC).", "Our DFT code, r²SCAN single point with band energies (12 atoms, 4×4×4 k-mesh, bands at 4 k-points): 9 s on 4 vCPUs (AMD EPYC).", "Our DFT code, r²SCAN DFPT Γ-point phonons, permittivity and Born charges with their ground state (12 atoms, 108 k-points, further k-points of its own for the field's response): 54 s on 16 vCPUs (AMD EPYC).", "pydefect, finite-size charge corrections, 10 runs: 2 to 3 s each on 4 vCPUs (AMD EPYC), summing to 28 s.", "Its runs, timed or not, include those on the perfect crystal, and any on an element, but not those behind its hull of competing phases."]}}